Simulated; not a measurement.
{"formula": "Fe2Co3Zn", "space_group": "Cmmm", "property": "electric field gradients and quadrupole couplings", "method": {"name": "r²SCAN", "program": "dft", "known_error": "In our tests on 74 crystals, none a known magnet or with a U, 83 quadrupole couplings lay typically 10% from the measured ones, but small ones can be far off, and in four salts with nearly degenerate d orbitals Fe's Mössbauer splittings were mostly 1.6 to 3 times too large."}, "notes": ["The gradients are for atoms at rest. Vzz is the tensor's principal value of largest size. A coupling is the size of eQVzz/h, for the isotope's tabulated quadrupole moment Q (Stone, IAEA, INDC(NDS)-0833, 2021). A site's number counts its element's sites in the structure's order.", "The gradients are those of the magnetic state, whose order, uneven filling of the orbitals or slight distortion can give a site a gradient or an asymmetry that the structure's symmetry forbids. Where it makes a site's atoms differ, the largest is given. An NQR line leaves out the hyperfine field of that order, which would split it.", "The remaining notes are on the crystal's structure and ground state.", "r²SCAN puts the magnetic metals Cr, Fe and Co too low in energy beside many of their compounds, so one that has been made can seem unstable, most of all where that element is among its competing phases.", "r²SCAN can give a metal moments that are too large, or that the real one lacks, and can choose the wrong order."], "caution": "Some of these results are doubtful; see the notes after them.", "structure": {"cell": {"a": 4.039, "b": 12.027, "c": 2.848}, "sites": [["Fe", "4i", 0, 0.3339, 0], ["Co", "2c", 0.5, 0, 0.5], ["Co", "4j", 0, 0.1707, 0.5], ["Zn", "2a", 0, 0, 0]], "relaxed_in": "r²SCAN", "starting_structure": "a calculated one from the Alexandria database"}, "values": {"sites": {"Fe": {"Vzz_1e21_V_per_m2": -1.46, "asymmetry": 0.81}, "Co1": {"Vzz_1e21_V_per_m2": -6.75, "asymmetry": 0.29, "Vzz_axis": "along b", "isotope": "59Co", "quadrupole_coupling_size_MHz": 68.6, "highest_NQR_line_MHz": 14.6}, "Co2": {"Vzz_1e21_V_per_m2": 0.76, "asymmetry": 0.63, "Vzz_axis": "along c", "isotope": "59Co", "quadrupole_coupling_size_MHz": 7.75, "highest_NQR_line_MHz": 1.59}, "Zn": {"Vzz_1e21_V_per_m2": 1.71, "asymmetry": 0.24, "isotope": "67Zn", "quadrupole_coupling_size_MHz": 5.05, "highest_NQR_line_MHz": 1.5}}}, "ground_state": {"method": "r²SCAN", "program": "dft", "energy_above_hull_meV_per_atom": 54, "magnetic_order": "ferromagnetic"}, "notes_on_the_results": {"notes": ["At Co2, a coarser mesh of k-points changes the gradient by 9%.", "By Löwdin's projections, Co1's d orbitals hold 7.87 electrons, and dxy + dx²−y² − (dxz + dyz)/2 − dz² is −0.17, with z along the axis of Vzz; Co2's d orbitals hold 7.85 electrons, and dxy + dx²−y² − (dxz + dyz)/2 − dz² is +0.02, with z along the axis of Vzz. These counts move charge from anions to cations, so they compare only between sites with like neighbours, and to about 0.03 electron. A positive imbalance makes Vzz more positive, but uneven p orbitals, which aren't counted, often outweigh it.", "At Fe and Zn, a coarser mesh of k-points may change the gradient by up to a quarter, or by 0.04 × 10²¹ V/m² where it is small.", "Where the asymmetry is near 1, Vzz's sign and axis say little."]}, "run_times": {"this_property": ["r²SCAN single point with electric field gradients, 2 runs (6 atoms, spin-polarised): 64 s (2,688 k-points) and 1.8 min (5,700 k-points) on 16 vCPUs (AMD EPYC).", "r²SCAN single point (6 atoms, 1,152 k-points, spin-polarised): 2.4 min on 4 vCPUs (AMD EPYC).", "Together these used 56 vCPU-minutes."]}}